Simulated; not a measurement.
{"formula": "AgAu8Ge2", "space_group": "C2/m", "property": "optical response and colour of a metal", "method": {"name": "r²SCAN", "program": "dft", "known_error": "In our tests on 21 metals, its reflectance near 633 nm missed the measured one by 4 percentage points in the median, but by 19 to 28 in copper, TiN and AuAl₂, and in an earlier test by 38 in VN."}, "notes": ["The spectrum is that of independent particles, without local fields or spin–orbit coupling. The free electrons' damping isn't calculated, but taken as 0.1 eV. The transitions between bands are smeared by 0.1 eV, and their lifetimes, which would smooth peaks and dips, are left out.", "A reflectance is a flat surface's at normal incidence, and the colour is that of its mirror reflection in daylight. They and ε are means over polarisations. The film is free-standing and has that mean ε, and the sunlight is AM1.5G. The sphere is far smaller than the wavelength, and a value for a range is a mean over photon energy.", "r²SCAN puts the filled d bands of Au too high, so any transitions from them begin too low, in a true metal by some tenths of an eV.", "The lowest plasmon is taken as the first energy at which ε₁ rises through zero with an ε₂ under 2, or under 5 if that zero is sharp."], "structure": {"cell": {"a": 16.364, "b": 4.13, "c": 6.34, "beta": 110.31}, "sites": [["Ag", "2a", 0, 0, 0], ["Au", "4i", 0.0931, 0, 0.4815], ["Au", "4i", 0.1811, 0, 0.9722], ["Au", "4i", 0.3692, 0, 0.7886], ["Au", "4i", 0.4565, 0, 0.2602], ["Ge", "4i", 0.3044, 0, 0.3467]], "relaxed_in": "r²SCAN", "starting_structure": "a calculated one from the Alexandria database"}, "values": {"unscreened_plasma_energy_of_free_electrons_eV": 5.04, "least_unscreened_plasma_energy_over_polarisations_eV": 4.57, "polarisation_of_plasmon_and_onset": "in the direction in which the crystal conducts best", "lowest_plasmon_eV": null, "interband_onset_eV": null, "reflectance_percent": {"450 nm": 60, "550 nm": 68, "633 nm": 73, "650 nm": 74}, "permittivity_at_633_nm": {"ε1": -16, "ε2": 16}, "interband_ε2": {"0.5 eV": 117, "0.75 eV": 77, "1 eV": 56, "1.25 eV": 37, "1.5 eV": 29, "2 eV": 15, "3 eV": 8.2, "5 eV": 5.4}, "plasmonic_quality_−ε1/ε2_at_633_nm": 1.0, "colour_CIELAB": {"L*": 86, "a*": 0, "b*": 7, "C*": 7}, "sunlight_absorbed_by_an_opaque_piece_percent": 27, "daylight_through_a_10_nm_film_percent": 27, "width_of_hyperbolic_range_eV": 0.0, "absorption_of_a_small_sphere_in_water_um2_per_um3": {"400 to 700 nm": 20, "700 to 1350 nm": 2.9}, "mean_interband_ε2_from_800_to_2500_nm": 58}, "ground_state": {"method": "r²SCAN", "program": "dft", "energy_above_hull_meV_per_atom": 96, "magnetic_order": "none"}, "notes_on_the_results": {"notes": ["The free electrons' plasma energy is 5.04 eV (5.3 nearly perpendicular to the ab plane, 5.2 along b and 4.6 at 9° from a). The plasmon is given for light polarised in the direction in which the crystal conducts best. That polarisation's ε₁ first rises through zero at 10.85 eV, but with an ε₂ of 2.1 that is too damped to count as a plasmon. With such a loss a zero counts only if its width is under a fifth of its energy, and this one's width is 8.17 eV. That polarisation has no plasmon up to 22 eV.", "For light polarised in the direction in which the crystal conducts best, the ε₂ of the transitions between bands is already over 1 at 0.3 eV, the lowest energy that is looked at, so no onset is given.", "At 633 nm, depending on the polarisation, the reflectance runs from 71 to 76%, a contrast of 5 points.", "The absorption of a small sphere of it in water has no strong, clear peak between 0.5 and 5 eV, but rises to 85 μm² per μm³ by 5 eV. The sphere's plasmon needs ε₁ near −3.5 and a small ε₂.", "From 6.05 eV to 6.26 eV, ε₁ is negative for one polarisation and positive for another, and that is the widest of several such stretches. But to count as hyperbolic it has to be larger in size than ε₂ in both, and no such range is 0.05 eV wide. Within that stretch it comes nearest at 6.16 eV, where ε is −0.88 + 4.7i at 35° from c and 0.08 + 4.3i at 15° from a."]}, "run_times": {"this_property": ["r²SCAN single point with independent-particle optics (11 atoms, 360 k-points, 180-point k-mesh for the optics, 160 bands, k·p interpolation between the k-points): 46 s on 16 vCPUs (AMD EPYC)."]}}